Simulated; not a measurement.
{"formula": "Yb2SiS4", "space_group": "P2_1/m", "property": "elastic stiffness", "method": {"name": "r²SCAN, from the stresses under small strains with the atoms relaxed, at 0 K", "program": "dft", "known_error": "In our tests of r²SCAN on semiconductors and insulators without moments, the bulk modulus was typically 6% from the measured one (167 crystals), and the shear modulus 4%, mostly too high (57)."}, "notes": ["The values leave out spin–orbit coupling.", "The remaining notes are on the crystal's structure and ground state.", "r²SCAN binds trivalent Yb too weakly, by about 0.6 eV for each Yb atom beyond its usual error, and divalent YbCl₂ by 0.4, in our tests against measurement.", "r²SCAN puts ytterbium's filled 4f states too high, so the real gap may be much wider than r²SCAN's.", "With spin–orbit coupling a gap in r²SCAN is usually too narrow, so it needn't be nearer the real one than the gap without."], "caution": "Some of these results are doubtful; see the notes after them.", "structure": {"cell": {"a": 6.386, "b": 6.53, "c": 7.602, "beta": 107.46}, "sites": [["Yb", "2e", 0.2199, 0.25, 0.0538], ["Yb", "2e", 0.2515, 0.25, 0.563], ["Si", "2e", 0.7621, 0.25, 0.1939], ["S", "2e", 0.5718, 0.25, 0.3783], ["S", "2e", 0.5821, 0.25, 0.9119], ["S", "4f", 0.0118, 0.5015, 0.7463]], "relaxed_in": "r²SCAN", "starting_structure": "a calculated one from the Open Quantum Materials Database"}, "values": {"bulk_modulus_GPa": null, "shear_modulus_GPa": null, "young_modulus_GPa": null, "poisson_ratio": null, "elastically_stable": null, "elastic_constants_GPa": null, "density_g_per_cm3": 5.52}, "ground_state": {"method": "r²SCAN", "program": "dft", "energy_above_hull_meV_per_atom": 62, "magnetic_order": "none"}, "notes_on_the_results": {"notes": ["A strain of about 1% moves atoms by up to 0.25 Å, too far for the stresses to be taken as linear in it, so there are no reliable elastic constants. The crystal is very soft along that motion, or unstable. Atoms of the site S1, counting that element's sites in the structure's order, move furthest, one of them roughly along b, under the strain ε₂ = +1%, ε₄ = −1.5% (x along a and y in the plane of a and b).", "A linear fit to the stresses all the same gives, in GPa, C₁₁ = 96.3, C₁₂ = 23.1, C₁₃ = 30.8, C₂₂ = 66.2, C₂₃ = 22.4, C₃₃ = 100, C₄₄ = 11.4, C₅₅ = 37.0, C₆₆ = 22.2, C₁₅ = −13.6, C₂₅ = 4.2, C₃₅ = 4.2, C₄₆ = −4.4 (atoms relaxed under strains of about 1%, x along a and y in the plane of a and b). Hill's mean of those gives a bulk modulus of 45.1 GPa and a shear modulus of 23.5 GPa. These numbers may be far off, and don't count as results.", "The remaining notes are on the crystal's structure and ground state.", "Another structure of this formula, one built by analogy with a form of Ca₂SiS₄, in space group Pnma, lies 54 meV per atom below the crystal.", "Spin–orbit coupling takes the ground state's density of states at the Fermi level from 0.00 to 5.66 per eV per atom."]}, "run_times": {"this_property": ["r²SCAN relaxation in a fixed cell for the elastic constants, 8 runs (14 atoms, 1,089 k-points): from 2.7 min (5 steps) to 72 min (11 steps) on 16 vCPUs, summing to 2.8 h."]}}